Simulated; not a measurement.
{"defect": "a vacancy of O", "passivant": "Cl", "place": "0.2 Å into the amorphous HfO₂ from interface 1, amorphous InGaZn₄O₇ under amorphous HfO₂", "stack": "amorphous HfO₂ on amorphous InGaZn₄O₇", "series": ["the passivants of one O vacancy (at O236, a vacancy of O) in a stack of amorphous HfO₂ on amorphous InGaZn₄O₇, by the passivant"], "model": "The clean cell has 263 atoms and is 11.0 × 11.0 Å in the plane. It repeats 14 Å of amorphous InGaZn₄O₇ and 12 Å of amorphous HfO₂, with no vacuum. The periodic stack has 14 Å of amorphous InGaZn₄O₇ and 12 Å of amorphous HfO₂, with two abrupt interfaces and no hydrogen. Both glasses were melted and quenched together, with walls to keep their cations from mixing, on the learned potential NEP89, and then annealed on the learned potential PET-MAD, while a restraint kept the layers from polarising along the normal. This one was chosen from 10 that r²SCAN relaxed, by their energies, gaps, built-in fields and odd coordinations. r²SCAN aged it by keeping whichever of 560 local disturbances lowered it, and relaxed its atoms and its period at a fixed area. It is one model of many possible local structures.", "method": "Plane-wave PAW DFT in our DFT code, with waves that fade out about a cutoff of 510 eV and end at 561, the one k-point (¼, ¼, ¼) and 0.01 eV of Gaussian smearing. The meta-GGA r²SCAN and the screened hybrid HSE06 each relaxed all the atoms, at a fixed lattice. The learned potential PET-MAD, which knows no charge, relaxed 40 starts of the bare defect and 46 with the passivant, and proposed their forms. Rough neutral single points, and then the relaxed states' orbitals, suggested which charges could be stable with the Fermi level between about 0.0 and 4.1 eV on HSE06's scale below. No charge past ±4 was tried, nor past ±2 in a cell that differs from the clean one only by an O atom or an added H. r²SCAN relaxed the likeliest forms, and any that were built by rule, with the charge +2, +1 or 0 when bare and +1 or 0 with the passivant. In each charge that the bare defect or the passivated one held, it also relaxed any new form among the lowest two that another learned potential found from those forms and 32 or more distortions. For the bare and the passivated defect that search had two rounds, whose starts and forms are counted together, repeats included. The second had more and other distortions, and handed up to twice as many forms to r²SCAN. In the end each charge's Gaussian was moved across the layers from the defect's centre, by its fitted dipole over that charge and by 4 Å at most. The dipole was fitted again there, and that correction is the one used unless it gave a lower energy. The forms were then ranked again. HSE06 relaxed the lowest of them, and further starts. Each charge's lowest state was then solved again with a free spin and a search for lower electronic states. A charge counts only if it stays at the defect, and its periodic images are removed by this study's own solution of Komsa and Pasquarello's model for layered dielectrics. The single points are only of the charges that HSE06 holds. So small a cell can't show a shallow level. A layer's band edges are calculated apart, in the same functional on a k-mesh, and lined up by the potential at its inner atoms. They are the bulk material's, and lack a thin layer's confinement, though a monolayer's are those of the lone sheet. A crystal's have r²SCAN's shift from spin–orbit coupling, which nothing else has, and a glass's lie in the tails of its bands. No energy has vibrations or temperature.", "known_errors": "Against 10 measured activation energies of H₂'s reaction with dangling bonds and of the H's loss, with zero-point terms, HSE06 was 0.35 eV off on average (16% of their size). That missed our marks, but beat predicting no change between like cases. The others' mean misses were: HISS 0.36 eV (17%), r²SCAN 0.39 eV (18%). At the Si and Ge of a channel, its barriers counted from H₂ in the gas were on average 0.33 eV too low (21%), and its energies to free an H atom 0.48 eV too high (18%). Some of the measured barriers count from H₂ dissolved in the oxide, which could move that first error by 0.1 eV (6%) either way. Those are all in Si, SiGe, SiC or SiO₂, and no other material's, passivant's or step's energy was checked. r²SCAN's anharmonic X–H stretches were on average 2.6% from 12 measured ones, some of them on free surfaces. That failed our check, as it did no better between like cases than predicting no change. Against 10 measured levels of dangling bonds at Si and SiC under SiO₂, HSE06 was 0.58 eV off on average (28% of the gap). That failed our check, as it did no better between like cases than predicting no change. On Si its +1/0 levels were on average 0.31 eV too low (28%), and its 0/−1 levels 0.13 eV too high (12%). On SiC those of a C adatom over a second-layer C, which may not be the measured centre, were 2.01 eV too high (62%). Against 46 measured levels of main-group defects in bulk crystals, placed in the middle of such stacks' channels, HSE06 gave a value for 43, and was 0.13 eV off on average (7% of the gap). That missed our marks, but beat predicting no change between like cases. Against 24 measured levels of transition metals placed likewise, HSE06 was 0.18 eV off on average (13% of the gap). That passed our check. Against 9 measured levels in insulators, which are less surely assigned, HSE06 gave a value for 7, and was 0.54 eV off on average (8% of the insulator's calculated gap), mostly too low. That missed our marks, but beat predicting no change between like cases. Against 36 measured valence offsets at insulators, HSE06 was 0.73 eV off on average (36% of their size), mostly too low. That missed our marks, but beat predicting no change between like cases. HSE06's isotropic hyperfine couplings were a median of 22% from 9 measured ones. That missed our marks, but beat predicting no change between like cases. A 4×4 k-mesh moved r²SCAN's formation energies of seven defects by up to 0.03 eV (about 1%) in a stack on Si that is 12 Å wide, and a Si vacancy's by 0.18 eV (about 5%) in one of 11 Å. The search for forms had one round unless the method says two, and it can miss a lower one, above all in a glass. After one round, a harder search put some charge over 0.1 eV lower in r²SCAN in 18 of 70 random defects, by 0.55 eV on average (19% of those formation energies) and up to 1.3. After two, a third round did so in 8 of 50 others, by 0.47 eV on average (23% of those formation energies) and up to 1.0. A state with fewer than two unpaired electrons had our DFT code's light search for lower electronic states, and its standard one lowered none of 180 such states. In 139 defects, VASP's r²SCAN levels on the same structures differed by 0.02 eV on average (0.8% of the first layer's HSE06 gap). In 73 cases drawn at random, a wider search from another seed found a passivated form over 0.1 eV lower in r²SCAN for 21, by up to 3.44 eV (74% of its binding energy). In 69 cases, VASP's r²SCAN binding energy on the same structures differed by 0.03 eV on average (0.5%).", "notes": ["Where a charge has rebonded, that goes into its binding and reaction energies too.", "In HSE06 the valence band of amorphous HfO₂ reaches into the gap of amorphous InGaZn₄O₇, to 0.29 eV, so a level or a Fermi level under that lies in that band.", "Bare: In HSE06's charge +2 every held start rebonded, so that the defect left the site at which it was made, or spread into the glass. A level to a charge that stayed includes that rearrangement, which needn't be undone when the carrier returns.", "Bare: In HSE06's charge +1 the stack has rebonded well beyond the defect, and an atom over 5 Å away has moved by over 1 Å. Its energy and levels include that rearrangement.", "Bare: No vacancy was annealed. An ionic glass can close up around an ionised one, so charge +2 may reach lower forms, which would raise its levels. In two bulk cells of amorphous IGZO, anneals gained 0.5 to 0.9 eV, though much of that may have been the glass's own ageing.", "Bare: The defect may have further levels in its own layer's wider gap, since a charge whose orbital lies in the bands of amorphous InGaZn₄O₇ can't be kept on it here.", "Bare: At a level outside the gap of amorphous InGaZn₄O₇, one of the two charges would in time give its carrier to those bands. It stays at the defect here, since this thin cell's gap is wider or its own atoms hold it.", "With the passivant: Other charges were tried only in r²SCAN, which gave none that HSE06 took up. This cell can't show a shallow level.", "With the passivant: The defect may have further levels in its own layer's wider gap, since a charge whose orbital lies in the bands of amorphous InGaZn₄O₇ can't be kept on it here.", "Bare: In HSE06's charge +1 the atoms that have moved or rebonded reach nearly or right across the cell, so that form may need its own periodic images."], "conventions": "Edges, levels and orbitals count from each functional's own valence edge of amorphous InGaZn₄O₇, where that layer comes nearest to the bare defect. A built-in field makes that edge vary with depth, which moves any energy that changes the charge. A binding energy is what it takes to remove the passivant, and a reaction energy is negative where passivation gives energy off. An energy at an edge or at mid-gap has the Fermi level there in amorphous InGaZn₄O₇, and each defect in its lowest held charge. Atoms keep their numbers in the clean stack, added ones follow those, and z runs across the layers. Each near atom is at its periodic image nearest the defect, so a bond may cross the cell's edge. An IAO charge is an atom's charge in our DFT code's intrinsic atomic orbitals.", "band_edges_eV": {"HSE06": {"amorphous InGaZn₄O₇": {"valence": 0.0, "conduction": 2.47}, "amorphous HfO₂": {"valence": 0.29, "conduction": 5.84}}, "HISS": {"amorphous InGaZn₄O₇": {"valence": 0.0, "conduction": 3.4}, "amorphous HfO₂": {"valence": 0.33, "conduction": 6.69}}, "TASK": {"amorphous InGaZn₄O₇": {"valence": 0.0, "conduction": 2.25}, "amorphous HfO₂": {"valence": 0.11, "conduction": 5.42}}, "r²SCAN": {"amorphous InGaZn₄O₇": {"valence": 0.0, "conduction": 1.32}, "amorphous HfO₂": {"valence": 0.15, "conduction": 4.59}}}, "binding_energy_eV": {"against a free Cl atom": {"with both in charge +1": {"HSE06": 4.29, "HISS": 4.57}, "at the valence edge": {"HSE06": -1.02, "HISS": -1.42, "r²SCAN": 0.15}, "at mid-gap": {"HSE06": 0.21, "HISS": 0.28, "r²SCAN": 0.81}, "at the conduction edge": {"HSE06": 1.45, "HISS": 1.98, "r²SCAN": 1.48}}}, "reaction_energy_at_mid-gap_eV": {"exchanging atoms with Cl₂ molecules": {"HSE06": 1.09, "HISS": 0.93, "r²SCAN": 0.48}, "from HCl, giving off 1/2 H₂": {"HSE06": 2.07, "HISS": 1.95, "r²SCAN": 1.45}}, "effect on the gap of amorphous InGaZn₄O₇": {"bare, it has the charge +2 across the gap, as a fixed charge or an ionised donor; with the passivant, it has the charge +1 across the gap, as a fixed charge or an ionised donor": ["HSE06", "HISS", "r²SCAN"]}, "lowest_held_charges_as_the_Fermi_level_rises_through_that_gap": {"bare": {"HSE06": ["+2"], "HISS": ["+2"], "TASK": ["+2"], "r²SCAN": ["+2"]}, "passivated": {"HSE06": ["+1"], "HISS": ["+1"], "r²SCAN": ["+1"]}}, "charge_transition_levels_eV": {"bare": {"+2/+1, which are never the lowest together in HSE06": {"HSE06": 5.31, "HISS": 5.98, "TASK": 5.05}, "+2/0": {"HSE06": 4.47, "HISS": 5.1, "TASK": 3.95, "r²SCAN": 3.54}, "+1/0, which are never the lowest together in HSE06": {"HSE06": 3.62, "HISS": 4.23, "TASK": 2.86}}, "passivated": "No deep level was found."}, "agreement_of_the_functionals": {"spread_of_the_binding_energy_at_mid-gap": "0.60 eV, where HSE06's binding energy is 0.21 eV", "all_give_the_reaction_with_the_elements_one_sign": true, "all_give_one_effect_on_the_gap": true}, "bare_at_mid-gap_in_HSE06": [{"charge": "+2", "net_spin_moment_mu_B": 0, "atoms": [{"atom": "Hf175", "bonds_angstrom": {"O210": 1.941, "O131": 1.967, "O243": 2.001, "O195": 2.071, "O220": 2.136}, "iao_charge": 1.46, "iao_charge_in_the_clean_stack": 1.47}, {"atom": "Hf145", "bonds_angstrom": {"O71": 2.026, "O238": 2.04, "O131": 2.06, "O78": 2.067, "O225": 2.148, "O201": 2.363}, "iao_charge": 1.54, "iao_charge_in_the_clean_stack": 1.54}, {"atom": "Zn24", "bonds_angstrom": {"O84": 1.987, "O129": 2.061, "O131": 2.15, "O68": 2.224, "O78": 2.236}, "iao_charge": 1.5, "iao_charge_in_the_clean_stack": 1.5}, {"atom": "Ga6", "bonds_angstrom": {"O142": 1.841, "O104": 1.856, "O201": 1.875, "O254": 1.895}, "bond_angles_degrees": [103.0, 103.2, 103.4, 103.8, 112.4, 128.2], "iao_charge": 0.99, "iao_charge_in_the_clean_stack": 0.95}, {"atom": "O131", "bonds_angstrom": {"Hf175": 1.967, "Hf145": 2.06, "Zn24": 2.15}, "bond_angles_degrees": [99.4, 113.0, 147.5], "iao_charge": -0.87, "iao_charge_in_the_clean_stack": -0.83}, {"atom": "Ga9", "bonds_angstrom": {"O92": 1.843, "O122": 1.857, "O83": 1.859, "O91": 1.873}, "bond_angles_degrees": [100.1, 101.4, 102.4, 109.9, 112.3, 126.3], "iao_charge": 0.98, "iao_charge_in_the_clean_stack": 0.96}, {"atom": "O241", "bonds_angstrom": {"Zn32": 2.022, "Hf167": 2.099, "Hf169": 2.104}, "bond_angles_degrees": [95.4, 124.3, 131.3], "iao_charge": -0.93, "iao_charge_in_the_clean_stack": -0.92}, {"atom": "Zn37", "bonds_angstrom": {"O127": 1.996, "O137": 2.028, "O117": 2.032, "O220": 2.076}, "bond_angles_degrees": [98.5, 101.2, 102.2, 106.6, 118.5, 126.3], "iao_charge": 1.5, "iao_charge_in_the_clean_stack": 1.5}], "distances_across_the_defect_angstrom": {"Hf145–Zn24": 3.21, "Hf175–Zn24": 3.44, "Hf175–Hf145": 3.87}, "new_bonds_angstrom": {"Ga6–O254": 1.9, "Zn24–O131": 2.15, "Zn50–O217": 2.1, "O77–Hf182": 2.66, "O82–Hf176": 2.24, "O131–Hf145": 2.06, "O131–Hf175": 1.97, "O136–Hf164": 2.71, "Hf162–O185": 2.14}, "broken_bonds_angstrom": {"Ga6–O131": 3.55, "Ga9–O241": 2.62, "Zn37–O210": 2.64, "O131–Hf162": 5.68, "O131–Hf168": 3.99, "Hf154–O254": 3.45, "Hf169–O217": 3.1, "Hf176–O185": 3.92}, "largest_move_of_a_host_atom_angstrom": {"within 5 Å": 3.22, "beyond": 1.24}, "included_correction_for_periodic_images_eV": 0.17}], "passivated_in_HSE06": [{"charge": "+1", "net_spin_moment_mu_B": 0, "atoms": [{"atom": "Cl264", "bonds_angstrom": {"Zn24": 2.408, "Hf175": 2.502, "Hf145": 2.578}, "bond_angles_degrees": [102.7, 107.3, 124.5], "iao_charge": -0.33}, {"atom": "O131", "bonds_angstrom": {"Ga6": 1.881, "Hf168": 2.13, "Hf175": 2.179}, "bond_angles_degrees": [107.6, 118.0, 132.9], "iao_charge": -0.81, "iao_charge_in_the_clean_stack": -0.83}, {"atom": "Hf162", "bonds_angstrom": {"O136": 1.993, "O254": 2.039, "O217": 2.039, "O256": 2.154, "O185": 2.178, "O127": 2.2}, "iao_charge": 1.49, "iao_charge_in_the_clean_stack": 1.48}, {"atom": "Hf150", "bonds_angstrom": {"O195": 2.032, "O191": 2.05, "O80": 2.054, "O239": 2.091, "O245": 2.147, "O196": 2.442}, "iao_charge": 1.58, "iao_charge_in_the_clean_stack": 1.57}, {"atom": "O234", "bonds_angstrom": {"Hf176": 1.926, "Hf169": 2.03}, "bond_angles_degrees": [136.9], "iao_charge": -0.74, "iao_charge_in_the_clean_stack": -0.8}, {"atom": "Hf170", "bonds_angstrom": {"O262": 2.013, "O239": 2.063, "O250": 2.076, "O238": 2.097, "O225": 2.213, "O245": 2.215}, "iao_charge": 1.57, "iao_charge_in_the_clean_stack": 1.57}, {"atom": "Hf176", "bonds_angstrom": {"O234": 1.926, "O199": 2.019, "O96": 2.093, "O80": 2.166, "O125": 2.173, "O82": 2.28}, "iao_charge": 1.53, "iao_charge_in_the_clean_stack": 1.56}, {"atom": "O185", "bonds_angstrom": {"Hf154": 2.011, "Hf169": 2.018, "Hf162": 2.178}, "bond_angles_degrees": [95.3, 107.2, 148.9], "iao_charge": -0.74, "iao_charge_in_the_clean_stack": -0.77}], "new_bonds_angstrom": {"Zn24–O230": 2.15, "Zn24–Cl264": 2.41, "Zn59–O122": 2.24, "O82–Hf176": 2.28, "O131–Hf175": 2.18, "Hf145–O256": 2.13, "Hf145–Cl264": 2.58, "Hf162–O185": 2.18, "Hf175–Cl264": 2.5}, "broken_bonds_angstrom": {"O131–Hf162": 3.57, "Hf150–O234": 3.25, "Hf170–O234": 2.94, "Hf176–O185": 3.6}, "largest_move_of_a_host_atom_angstrom": {"within 5 Å": 0.88, "beyond": 0.95}, "included_correction_for_periodic_images_eV": 0.04, "near_atoms_angstrom": {"Cl264": [0.0, 0.0, 0.0], "Zn24": [0.4, 0.84, -2.22], "Hf175": [0.66, -2.41, 0.01], "Hf145": [-2.37, 0.87, 0.52], "O78": [-1.76, 1.83, -1.21], "O195": [1.46, -1.78, 1.85], "O129": [1.27, 2.39, -1.23], "O71": [-1.5, 1.04, 2.37], "O191": [2.89, 0.83, 0.56], "O131": [-1.5, -2.66, 0.19], "O243": [2.57, -1.75, -0.48], "O192": [0.34, 2.94, 1.19], "Zn26": [-0.52, 3.2, -0.65], "Zn29": [3.13, 0.05, -1.17], "O84": [-0.84, -0.3, -3.28], "O238": [-3.05, -0.94, 1.36], "O201": [-3.13, -0.66, -1.36], "Hf150": [2.99, -0.48, 2.13], "Ga6": [-2.92, -2.49, -1.03], "O256": [-2.71, 2.91, 1.01], "Hf168": [-2.35, -2.69, 2.15], "O80": [2.55, 1.15, 3.3], "O225": [-4.42, 0.93, 0.73], "O196": [2.04, -1.22, 4.25], "O245": [4.74, -1.23, 1.13], "O199": [2.47, 3.83, 2.38], "O127": [-1.18, 5.06, -0.92], "O136": [-1.16, 4.91, 1.78], "Hf170": [-4.73, -0.38, 2.49], "O262": [-3.74, 0.77, 3.8], "O250": [-4.0, -2.16, 3.28], "O254": [-3.47, -4.2, 1.32], "O234": [4.87, 2.17, 2.1], "Hf162": [-2.77, 5.02, 0.6], "O239": [4.52, -0.68, 3.54], "Hf169": [-5.04, 2.91, 0.56], "Hf176": [3.82, 2.89, 3.55], "O217": [-4.0, 4.51, -0.94], "O82": [2.62, 2.59, 5.47], "O185": [-4.6, 4.54, 1.67], "Hf154": [-5.23, -4.77, 2.57], "O96": [5.35, 2.48, 4.91], "O125": [4.61, 4.9, 3.73]}}], "charges_tried_and_not_held_with_the_passivant": {"r²SCAN": {"0": "an electron lay in the stack's own empty states, wholly or in part"}}, "run_times": ["r²SCAN relaxation in our DFT code, 21 runs (262 to 263 atoms): 108 to 1,515 s each on 16 vCPUs (AMD EPYC, Intel Xeon).", "search of the defect's forms with the learned potential PET-MAD, 4 runs (262 to 263 atoms): 335 to 442 s each on 16 vCPUs (AMD EPYC).", "r²SCAN single point with a search for lower states in our DFT code, 4 runs (262 to 263 atoms): 164 to 350 s each on 32 vCPUs (AMD EPYC).", "r²SCAN rough single points on the proposed forms in our DFT code, 3 runs (262 to 263 atoms): 111 to 211 s each on 16 vCPUs (AMD EPYC).", "relaxations with a learned potential, and not DFT, 6 runs (262 to 263 atoms): 8 to 16 s each on one shared H100.", "HSE06 relaxation in our DFT code, 3 runs (262 to 263 atoms): 26 to 66 s each on one H200.", "HSE06 single point with a search for lower states in our DFT code (263 atoms): 1,211 s on 32 vCPUs (AMD EPYC).", "HSE06 relaxation in our DFT code, 2 runs (262 atoms): 465 to 521 s each on 32 vCPUs (AMD EPYC).", "HSE06 single point with a search for lower states in our DFT code (262 atoms): 65 s on one H100.", "HSE06 single point with a search for lower states in our DFT code, 3 runs (262 to 263 atoms): 59 to 68 s each on one H200.", "HISS single point with a search for lower states in our DFT code, 2 runs (262 atoms): 84 to 116 s each on one H200.", "HISS single point with a search for lower states in our DFT code (263 atoms): 1,617 s on 32 vCPUs (AMD EPYC).", "HISS single point with a search for lower states in our DFT code, 2 runs (262 to 263 atoms): 79 to 87 s each on one H100.", "TASK single point with a search for lower states in our DFT code, 4 runs (262 to 263 atoms): 174 to 604 s each on 32 vCPUs (AMD EPYC, Intel Xeon)."]}